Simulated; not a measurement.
{"formula": "TbNiGa", "space_group": "Pnma", "property": "electric field gradients and quadrupole couplings", "method": {"name": "r²SCAN", "program": "our DFT code", "known_error": "In our tests on 74 crystals, 83 quadrupole couplings of various elements lay typically 10% from the measured ones, and within 25% four times in five, though small ones can be far off."}, "notes": ["The gradients are for atoms at rest. Vzz is the tensor's principal value of largest size. A coupling is the size of eQVzz/h, for the isotope's tabulated quadrupole moment Q (Stone, IAEA, INDC(NDS)-0833, 2021).", "The gradient at Ni is less sure than the known error says. In our repeats of gradients over 0.3 × 10²¹ V/m² that passed our other checks, our DFT code's and VASP's sizes differed by over a quarter at 17 of 48 sites of Ni and 12 of 44 of Ir, against 4% of all others.", "In our tests on five metals of lanthanides with 4f in the core, each relaxed in both codes, our DFT code's and VASP's gradients at atoms other than the lanthanide and Pt differed by up to a quarter, and small ones and their asymmetries by more.", "Any hyperfine field from the 4f moments of Tb is left out.", "The remaining notes are on the crystal's structure and ground state.", "Tb is calculated as trivalent, with its 4f electrons held in the core, so their moment and levels are left out. Its PAW file is pslibrary's, regenerated with an added f projector that was set by agreement with VASP."], "caution": "Some of these results are doubtful; see the notes after them.", "values": {"sites": {"Tb": {"Vzz_1e21_V_per_m2": null}, "Ni": {"Vzz_1e21_V_per_m2": 4.51, "asymmetry": 0.38, "isotope": "61Ni", "quadrupole_coupling_size_MHz": 17.7, "highest_NQR_line_MHz": 9.05}, "Ga": {"Vzz_1e21_V_per_m2": 5.19, "asymmetry": 0.07, "Vzz_axis": "along a (towards a neighbouring Ni)", "isotope": "69Ga", "quadrupole_coupling_size_MHz": 21.5, "highest_NQR_line_MHz": 10.7}}}, "structure": {"cell": {"a": 6.873, "b": 4.297, "c": 7.222}, "sites": [["Tb", "4c", 0.0205, 0.25, 0.1959], ["Ni", "4c", 0.2952, 0.25, 0.9081], ["Ga", "4c", 0.1765, 0.25, 0.5805]], "relaxed_in": "r²SCAN", "starting_structure": "a calculated one from the Materials Project"}, "ground_state": {"method": "r²SCAN", "program": "our DFT code", "energy_above_hull_meV_per_atom": 0, "magnetic_order_without_4f_moments": "none"}, "notes_on_the_results": {"notes": ["In 10²¹ V/m², Vzz comes out as +6.48 (asymmetry 0.42) at Tb. That isn't given as a value, since the 4f electrons are frozen as a round shell, which leaves out their own gradient.", "Among the atoms of Ga, Vzz lies along 2 different directions.", "By Löwdin's projections, Ga's p orbital along the axis of Vzz holds 0.81 electrons, and the two across it 0.88 each on average. These counts move charge from anions to cations, so they compare only between sites with like neighbours, and to about 0.03 electron. In our tests an imbalance of under 0.2 electron followed the gradient poorly.", "At Ni, a coarser mesh of k-points may change the gradient by up to a quarter, or by 0.04 × 10²¹ V/m² where it is small.", "The remaining notes are on the crystal's structure and ground state.", "Learned potentials relaxed some other structures of this formula and put them higher, and DFT didn't calculate them, so one may still be lower."]}, "run_times": {"this_property": ["Our DFT code, r²SCAN single point with electric field gradients (12 atoms, 924 k-points): 24 s on 16 vCPUs (AMD EPYC).", "Our DFT code, r²SCAN single point with electric field gradients (12 atoms, 400 k-points): 39 s on 4 vCPUs (AMD EPYC).", "Our DFT code, r²SCAN single point (12 atoms, 400 k-points): 59 s on 4 vCPUs (AMD EPYC).", "Together these used 13 vCPU-minutes."]}}